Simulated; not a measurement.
{"formula": "AgIn2Ga9", "space_group": "P4/mmm", "property": "electric field gradients and quadrupole couplings", "method": {"name": "r²SCAN", "program": "dft", "known_error": "In our tests on 74 crystals, 83 quadrupole couplings of various elements lay typically 10% from the measured ones, and within 25% four times in five, though small ones can be far off."}, "notes": ["The gradients are for atoms at rest. Vzz is the tensor's principal value of largest size. A coupling is the size of eQVzz/h, for the isotope's tabulated quadrupole moment Q (Stone, IAEA, INDC(NDS)-0833, 2021). A site's number counts its element's sites in the structure's order.", "Spin–orbit coupling is left out, which can move the gradients at and beside In. In our tests it moved some heavy elements' by next to nothing, and Bi's in Bi₂Se₃ by over half."], "caution": "Some of these results are doubtful; see the notes after them.", "structure": {"cell": {"a": 3.925, "c": 15.332}, "sites": [["Ag", "1a", 0, 0, 0], ["In", "2g", 0, 0, 0.3479], ["Ga", "1c", 0.5, 0.5, 0], ["Ga", "2e", 0, 0.5, 0.5], ["Ga", "2h", 0.5, 0.5, 0.2709], ["Ga", "4i", 0, 0.5, 0.1424]], "relaxed_in": "r²SCAN", "starting_structure": "a calculated one from the Alexandria database"}, "values": {"sites": {"Ag": {"Vzz_1e21_V_per_m2": null}, "In": {"Vzz_1e21_V_per_m2": null}, "Ga1": {"Vzz_1e21_V_per_m2": 1.22, "asymmetry": 0.0, "Vzz_axis": "along c", "isotope": "69Ga", "quadrupole_coupling_size_MHz": 5.06, "highest_NQR_line_MHz": 2.53}, "Ga2": {"Vzz_1e21_V_per_m2": 3.98, "asymmetry": 0.42, "Vzz_axis": "along c", "isotope": "69Ga", "quadrupole_coupling_size_MHz": 16.5, "highest_NQR_line_MHz": 8.47}, "Ga3": {"Vzz_1e21_V_per_m2": 0.86, "asymmetry": 0.0, "Vzz_axis": "along c", "isotope": "69Ga", "quadrupole_coupling_size_MHz": 3.56, "highest_NQR_line_MHz": 1.78}, "Ga4": {"Vzz_1e21_V_per_m2": -2.89, "asymmetry": 0.68, "Vzz_axis": "at right angles to c", "isotope": "69Ga", "quadrupole_coupling_size_MHz": 11.9, "highest_NQR_line_MHz": 6.42}}}, "ground_state": {"method": "r²SCAN", "program": "dft", "energy_above_hull_meV_per_atom": 137, "magnetic_order": "none"}, "notes_on_the_results": {"notes": ["In 10²¹ V/m², Vzz comes out as −0.05 (asymmetry 0.00) at Ag and +1.51 (asymmetry 0.00) at In. That isn't given as a value, since it changes much with the k-points.", "At Ga1, a coarser mesh of k-points changes the gradient by 6%.", "At Ga2, a coarser mesh of k-points changes the gradient by 7%.", "At Ga3, a coarser mesh of k-points changes the gradient by 12%.", "By Löwdin's projections, Ga1's p orbital along the axis of Vzz holds 0.60 electrons, and the two across it 0.71 each on average; Ga2's p orbital along the axis of Vzz holds 0.57 electrons, and the two across it 0.63 each on average; Ga4's p orbital along the axis of Vzz holds 0.65 electrons, and the two across it 0.65 each on average. These counts move charge from anions to cations, so they compare only between sites with like neighbours, and to about 0.03 electron. In our tests an imbalance of under 0.2 electron followed the gradient poorly.", "The remaining notes are on the crystal's structure and ground state.", "The crystal's relaxation moved far from the starting structure."]}, "run_times": {"this_property": ["r²SCAN single point with electric field gradients (12 atoms, 768 k-points): 11 s on 16 vCPUs (AMD EPYC).", "r²SCAN single point with electric field gradients (12 atoms, 392 k-points): 25 s on 4 vCPUs (AMD EPYC).", "r²SCAN single point (12 atoms, 384 k-points): 34 s on 4 vCPUs (Intel Xeon).", "Together these used 6.9 vCPU-minutes."]}}